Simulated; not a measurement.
{"formula": "CaHfTi2O7", "space_group": "P-1", "property": "point defect", "of": {"defect": "interstitial H"}, "method": {"name": "HSE06 supercell at one k-point, with the atoms held where r²SCAN left them after a search in PBEsol, and corrected for its size", "program": "VASP 6.6.1, with our DFT code for the band gap and the permittivities, and pydefect 0.10.1 for the correction", "known_error": "Hydrogen's levels were 0.09 eV from measured ones on average in eight semiconductors, though in wide gaps it came out deep where a shallow state is also seen."}, "notes": ["Charges from +1 to −1 were calculated, in a supercell of 132 atoms whose images lie 12.4 Å apart. There, at one mean-value k-point, away from Γ, VASP relaxed eleven defect structures with PBEsol, and then, with r²SCAN, the best at each charge that the defect held. A relaxation stops, often at its first step in the second functional, once it is predicted to gain under 4 meV more in the first or 8 meV in the second, and that gain is counted. One that runs out of steps may have up to 50 meV left. The size correction (after Kumagai and Oba) uses a static permittivity of 37 to 56 by axis.", "VASP then ran HSE06 on four of the defect's structures and on the perfect cell, with the atoms held. Those are the states that were stable in r²SCAN or might become so, and the hybrid hasn't tested any other charge. The valence-band top is the perfect cell's highest level, moved by r²SCAN's step from its k-point to the true top, and the gap of 4.6 eV is HSE06's by our DFT code. These values leave out spin–orbit coupling, which hardly changes the ground state's gap.", "Only its likeliest places were calculated, so a lower one may have been missed. Only the nearest neighbours are listed, so longer bonds may be left out.", "In such a compound of Ti, HSE06's gap may be too wide as well as too narrow, and the levels' depths err with it.", "The remaining notes are on the crystal's structure and ground state.", "In a wide-gap oxide of Ti, V, Nb, Ta, Mo or W, the gap in r²SCAN is typically 0 to 15% below the measured edge of absorption, by our tests."], "caution": "Some of these results are doubtful; see the notes after them.", "structure": {"cell": {"a": 7.188, "b": 7.216, "c": 11.335, "alpha": 81.03, "beta": 80.87, "gamma": 60.64}, "sites": [["Ca", "2i", 0.0002, 0.2451, 0.0095], ["Ca", "2i", 0.2527, 0.4995, 0.4998], ["Hf", "2i", 0.2544, 0.9989, 0.4756], ["Hf", "2i", 0.4993, 0.7551, 0.9739], ["Ti", "2i", 0.0838, 0.4774, 0.2531], ["Ti", "2i", 0.1272, 0.8768, 0.2454], ["Ti", "2i", 0.3589, 0.6341, 0.7475], ["Ti", "2i", 0.374, 0.1287, 0.7515], ["O", "2i", 0.0381, 0.882, 0.4178], ["O", "2i", 0.0666, 0.2226, 0.7858], ["O", "2i", 0.0775, 0.838, 0.7825], ["O", "2i", 0.1111, 0.3256, 0.4015], ["O", "2i", 0.1655, 0.3927, 0.1032], ["O", "2i", 0.2111, 0.8764, 0.0706], ["O", "2i", 0.2444, 0.4458, 0.7219], ["O", "2i", 0.2991, 0.5553, 0.2784], ["O", "2i", 0.3397, 0.9248, 0.2933], ["O", "2i", 0.3774, 0.1166, 0.5823], ["O", "2i", 0.3798, 0.705, 0.5734], ["O", "2i", 0.3808, 0.1247, 0.9207], ["O", "2i", 0.3841, 0.5344, 0.9163], ["O", "2i", 0.4438, 0.8353, 0.792]], "relaxed_in": "r²SCAN", "starting_structure": "a guess, made by putting other elements into another crystal's structure, and relaxing or resizing it with learned potentials"}, "values": {"host_band_gap_eV": 4.63, "stable_charges": [1, 0, -1], "transition_levels": [{"charges": "+1/0", "above_valence_band_eV": 3.86, "below_conduction_band_eV": 0.77}, {"charges": "0/-1", "above_valence_band_eV": 4.12, "below_conduction_band_eV": 0.51}]}, "ground_state": {"method": "r²SCAN", "program": "our DFT code", "energy_above_hull_meV_per_atom": 0, "magnetic_order": "none"}, "notes_on_the_results": {"notes": ["As the Fermi level rises through the gap, the defect's charge goes from +1 to 0, then −1. (+1/0) lies 3.86 eV above the valence-band top and 0.77 eV below the conduction-band bottom. (0/−1) lies 4.12 eV above the valence-band top and 0.51 eV below the conduction-band bottom.", "Counting from the valence-band top, the study from r²SCAN's energies, in the same gap, has (+1/−1) at 3.86 eV.", "At a charge of +1, it has 1 O at 0.98 Å. At a charge of 0, with one unpaired electron and 80% of the atoms' spin on one Ti, it has 1 O at 0.98 Å. At a charge of −1, it has 1 Ti at 1.75 Å and 2 Ca at 2.22 Å.", "At a charge of 0, HSE06 leaves a force of 0.8 eV/Å, net of any in the perfect cell, on an atom, so that state might gain up to some tenths of an eV by relaxing."]}, "run_times": {"this_property": ["Our DFT code, r²SCAN single point (44 atoms, 24 k-points): 7 s on 16 vCPUs (AMD EPYC).", "Our DFT code, HSE06 single point with band energies (44 atoms, 12 k-points, bands at 5 k-points): 4.2 min on 16 vCPUs (AMD EPYC).", "Our DFT code, r²SCAN single point with band energies (44 atoms, 48 k-points, bands at 4 k-points): 13 s on 16 vCPUs (AMD EPYC).", "Our DFT code, r²SCAN DFPT Γ-point phonons, permittivity and Born charges with their ground state (44 atoms, 24 k-points, further k-points of its own for the field's response): 12 min on 16 vCPUs (Intel Xeon).", "pydefect, finite-size charge corrections, 20 runs: 2 to 3 s each on 4 vCPUs, summing to 47 s.", "Its runs, timed or not, include those on the perfect crystal, and the semilocal search for the defect's structures."]}}